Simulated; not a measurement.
{"material": "amorphous SiO₂/largely crystalline HfO₂ with an oxide layer of 75% Lu and 25% La", "family": "dipole layers between amorphous silica and largely crystalline hafnia", "design": {"dopant": "La", "codopant": "Lu", "share": 75}, "added_cations_1e14_per_cm2": {"La": 1.81, "Lu": 5.44}, "method": "Learned potentials made this structure. NEP89 quenched the two films, and PET-MAD relaxed them, and then, with every mass set to 25 u, melted the middle of the stack at 5000 K, held it at 3200 K for 4.5 ps, cooled it to 1400 K in 9 ps and then to 100 K, and relaxed it. r²SCAN at 500 eV (PAW, Γ point, dipole correction) then relaxed it for up to 12 steps, towards 0.12 eV/Å. Atoms tagged 0 stayed where the potentials put them, and those tagged 2 moved as one body. The undoped stacks' and crystalline oxides' values were calculated beforehand in the DFT code, with the same PAW files. A threshold shift is the vacuum step of a blank, which is the same stack with a layer of HfO₂, less this stack's.", "check_against_measurements": "This method missed its check: for six elements, differences between mean shifts were 0.32 V off, where 0.25 was allowed and predicting no change gives 0.44. That supports a large change's direction, and not its size. The other quantities are unchecked. No measured shift was compared for Lu.", "limits": "There is no silicon channel, gate metal or fixed charge, and the layer was put at the interface by hand. The potentials have no explicit long-range electrostatics. PET-MAD's energies favour large dipoles more than r²SCAN's do, so it probably exaggerates differences between layers. The slab's free faces can set its gap. The melt's height is fixed by an assumed volume for each oxide, which the added thickness mostly repeats.", "note": "This is one small glass. Its step scatters from glass to glass by 0.6 to 1.2 V, depending on the layer, so only the mean of many is a prediction. A state's shares are as the DFT code divides it among the atoms, and another division would give other shares.", "zero_of_the_shifts": "The blank only adds HfO₂ to HfO₂, which should shift nothing, yet its vacuum step lies 0.26 ± 0.05 V from that of the stack with no layer, for an unknown cause. So the zero of these shifts is unsure by about that much, and those from the blank were mostly more negative than the measured ones.", "threshold_shift_of_all_cells_V": {"mean": -0.294, "standard_error": 0.073, "cells": 128, "mean_from_the_stack_with_no_layer": -0.029}, "r2SCAN": {"vacuum_step_hafnia_less_silica_eV": -2.076, "slab_gap_eV": 3.726, "highest_filled_state_shares": {"O": 0.94, "Si": 0.02, "Hf": 0.02, "Lu": 0.02, "La": 0.0}, "lowest_empty_state_shares": {"O": 0.4, "Si": 0.0, "Hf": 0.6, "Lu": 0.0, "La": 0.0}, "threshold_shift_V": 1.108, "largest_force_left_eV_per_angstrom": 0.141, "dopants": {"La": {"effective_coordination_number": 5.39, "oxygen_bond_angstrom": 2.447, "share_of_its_oxygens_on_Si": 0.3, "share_of_its_oxygens_on_Hf": 0.6}, "Lu": {"effective_coordination_number": 5.12, "oxygen_bond_angstrom": 2.206, "share_of_its_oxygens_on_Si": 0.69, "share_of_its_oxygens_on_Hf": 0.54}}, "Si_O_Si_bridges": 37, "oxygens_on_one_Si": 22, "O_O_bonds": 0}, "structure_from_the_learned_potentials": {"cell_angstrom": [10.5, 10.5, 29.0], "elements": "O O O Si O O Si O O Si Si Si O O Si Si O Si O Si O Si Si Si O O Si O Si O O O Si Si O O Si O O Si O O Si O O O O O O O O O O Si O Si Si O O Si O O O O O O O O Si O O O O Hf Hf O O O O O O O O Hf Hf O O Hf O O O Hf O O O O Hf Hf O O O O Hf O Hf O O O Hf O Hf Hf O O O O O Hf Hf Hf O O O Hf Hf O O Hf O Hf O O O Hf O Hf O O O O Hf O Hf O Lu Lu O O O La O O Lu O O Lu O O Lu Lu O La O O", "tags": "01101111001111000100001000001101110101111011110100001100111001111000101021211221222121121211111111222211122221221211122112212211122222112112221111111111111111111111", "positions_angstrom": [[9.99, 1.163, 5.256], [5.129, 2.426, 11.154], [6.968, 0.752, 14.83], [6.334, 0.602, 7.045], [10.402, 8.505, 9.21], [10.398, 4.183, 15.893], [9.384, 5.412, 15.46], [2.339, 8.961, 10.32], [8.33, 4.993, 7.748], [7.31, 4.896, 9.012], [10.496, 1.59, 9.102], [6.024, 9.346, 9.202], [7.506, 1.544, 11.79], [0.199, 2.583, 10.423], [10.016, 8.405, 7.636], [2.273, 7.023, 6.866], [2.165, 5.665, 5.968], [7.582, 7.317, 10.985], [5.89, 4.426, 8.332], [10.462, 2.546, 6.045], [2.137, 4.033, 8.037], [7.879, 7.685, 5.822], [5.479, 4.191, 16.927], [8.198, 4.75, 6.131], [9.816, 9.944, 7.135], [5.176, 10.099, 6.493], [4.969, 8.501, 6.715], [7.59, 0.715, 6.027], [3.968, 1.894, 12.199], [7.423, 6.254, 9.795], [8.616, 7.689, 7.26], [2.843, 3.039, 12.248], [2.838, 4.649, 12.051], [0.842, 9.552, 10.05], [2.608, 6.528, 8.391], [8.966, 7.201, 11.769], [9.007, 10.452, 5.81], [6.525, 4.197, 18.274], [3.055, 4.975, 10.472], [6.674, 2.862, 11.407], [6.471, 9.513, 12.954], [3.49, 7.952, 6.271], [5.528, 8.21, 12.856], [9.145, 0.896, 9.649], [7.505, 3.746, 10.231], [4.384, 5.645, 19.73], [8.546, 9.016, 5.059], [1.363, 5.155, 12.547], [6.987, 0.029, 8.41], [0.841, 7.789, 6.915], [8.214, 6.169, 5.288], [1.482, 3.083, 5.684], [4.187, 8.561, 12.065], [7.603, 9.994, 14.04], [6.249, 7.796, 5.977], [5.566, 3.624, 6.933], [2.039, 5.217, 9.191], [6.37, 6.978, 12.096], [1.138, 0.417, 9.195], [2.477, 4.132, 6.452], [10.492, 2.224, 7.627], [8.081, 4.82, 14.66], [7.083, 8.675, 10.229], [4.85, 10.077, 10.029], [5.295, 7.482, 14.261], [5.664, 2.043, 7.245], [4.088, 3.887, 6.305], [4.992, 8.235, 8.304], [3.622, 9.655, 11.004], [6.736, 4.058, 5.884], [0.543, 5.323, 9.738], [9.41, 3.754, 5.701], [3.566, 0.509, 21.928], [0.3, 0.45, 19.828], [2.153, 5.766, 22.413], [1.393, 2.314, 20.309], [4.236, 7.718, 18.312], [8.774, 2.267, 23.892], [8.776, 9.263, 23.893], [1.498, 3.928, 18.275], [1.038, 0.516, 22.127], [6.289, 4.018, 22.128], [0.716, 9.267, 23.939], [8.19, 5.681, 18.646], [10.07, 0.516, 23.52], [4.663, 9.683, 15.989], [1.128, 1.069, 17.933], [2.154, 9.266, 22.413], [3.838, 5.341, 13.135], [8.775, 5.768, 23.895], [1.719, 9.32, 20.362], [0.434, 4.228, 19.993], [4.009, 4.071, 17.612], [6.975, 7.334, 18.495], [1.459, 7.458, 18.275], [2.835, 6.376, 16.283], [5.545, 7.381, 19.869], [10.345, 2.706, 17.278], [8.818, 7.51, 21.935], [3.524, 9.264, 23.886], [8.818, 0.511, 21.936], [0.716, 2.267, 23.94], [9.463, 1.145, 11.621], [6.112, 0.602, 18.147], [2.91, 6.005, 18.164], [6.29, 0.518, 22.127], [3.565, 4.013, 21.929], [1.037, 4.016, 22.125], [4.818, 7.516, 23.514], [1.759, 5.713, 20.284], [7.406, 9.267, 22.42], [2.152, 2.267, 22.412], [3.515, 0.299, 18.942], [5.964, 2.266, 23.941], [6.911, 5.674, 20.381], [8.739, 6.119, 16.803], [9.377, 1.491, 18.989], [4.817, 0.515, 23.513], [10.07, 4.015, 23.519], [2.88, 2.238, 18.345], [4.248, 2.514, 19.811], [1.039, 7.515, 22.126], [6.291, 7.518, 22.129], [5.451, 4.033, 20.176], [4.818, 4.016, 23.513], [5.964, 5.766, 23.941], [9.751, 6.03, 19.825], [4.998, 1.096, 15.518], [5.936, 9.263, 20.396], [7.404, 2.267, 22.419], [3.523, 2.264, 23.883], [3.525, 5.767, 23.884], [0.718, 5.765, 23.939], [10.07, 7.515, 23.518], [1.466, 8.325, 13.938], [0.479, 7.733, 19.942], [3.567, 7.512, 21.928], [6.752, 2.281, 20.298], [9.81, 9.229, 19.509], [8.815, 4.014, 21.936], [7.405, 5.767, 22.421], [5.964, 9.268, 23.94], [5.254, 0.586, 19.91], [8.776, 2.09, 16.337], [8.11, 2.692, 14.272], [10.214, 4.462, 11.424], [9.33, 3.9, 18.587], [9.646, 2.801, 12.825], [10.223, 6.454, 14.56], [2.754, 9.404, 17.29], [4.51, 1.617, 13.702], [5.97, 2.853, 16.159], [7.531, 2.08, 18.164], [3.352, 1.572, 16.548], [0.124, 9.856, 11.483], [10.018, 8.393, 13.323], [9.002, 10.452, 13.351], [3.224, 0.549, 11.703], [1.934, 6.416, 14.37], [5.893, 5.414, 13.84], [6.675, 3.74, 12.781], [6.23, 7.981, 16.363], [5.692, 5.5, 16.042], [8.026, 8.698, 14.909]]}, "structure_after_r2SCAN": {"cell_angstrom": [10.5, 10.5, 29.0], "elements": "O O O Si O O Si O O Si Si Si O O Si Si O Si O Si O Si Si Si O O Si O Si O O O Si Si O O Si O O Si O O Si O O O O O O O O O O Si O Si Si O O Si O O O O O O O O Si O O O O Hf Hf O O O O O O O O Hf Hf O O Hf O O O Hf O O O O Hf Hf O O O O Hf O Hf O O O Hf O Hf Hf O O O O O Hf Hf Hf O O O Hf Hf O O Hf O Hf O O O Hf O Hf O O O O Hf O Hf O Lu Lu O O O La O O Lu O O Lu O O Lu Lu O La O O", "tags": "01101111001111000100001000001101110101111011110100001100111001111000101021211221222121121211111111222211122221221211122112212211122222112112221111111111111111111111", "positions_angstrom": [[9.99, 1.163, 5.256], [5.077, 2.439, 10.983], [6.872, 0.817, 14.823], [6.334, 0.602, 7.045], [10.357, 8.54, 9.222], [10.337, 4.447, 15.606], [9.302, 5.646, 15.177], [2.276, 9.007, 10.287], [8.33, 4.993, 7.748], [7.31, 4.896, 9.012], [10.472, 1.669, 9.116], [5.995, 9.369, 9.162], [7.455, 1.712, 11.89], [0.178, 2.691, 10.404], [10.016, 8.405, 7.636], [2.273, 7.023, 6.866], [2.165, 5.665, 5.968], [7.588, 7.386, 10.961], [5.89, 4.426, 8.332], [10.462, 2.546, 6.045], [2.137, 4.033, 8.037], [7.879, 7.685, 5.822], [5.419, 4.487, 16.676], [8.198, 4.75, 6.131], [9.816, 9.944, 7.135], [5.176, 10.099, 6.493], [4.969, 8.501, 6.715], [7.59, 0.715, 6.027], [3.939, 1.97, 12.083], [7.494, 6.205, 9.875], [8.616, 7.689, 7.26], [2.856, 3.145, 12.257], [2.803, 4.743, 12.015], [0.777, 9.606, 10.052], [2.608, 6.528, 8.391], [8.961, 7.37, 11.764], [9.007, 10.452, 5.81], [6.522, 4.433, 17.952], [3.05, 5.004, 10.436], [6.58, 2.945, 11.316], [6.455, 9.684, 12.804], [3.49, 7.952, 6.271], [5.497, 8.389, 12.737], [9.094, 1.01, 9.667], [7.507, 3.704, 10.158], [4.231, 5.972, 19.564], [8.546, 9.016, 5.059], [1.327, 5.278, 12.473], [6.987, 0.029, 8.41], [0.841, 7.789, 6.915], [8.214, 6.169, 5.288], [1.482, 3.083, 5.684], [4.128, 8.693, 11.982], [7.546, 10.168, 13.927], [6.249, 7.796, 5.977], [5.566, 3.624, 6.933], [2.03, 5.225, 9.166], [6.339, 7.12, 12.044], [1.077, 0.47, 9.216], [2.477, 4.132, 6.452], [10.492, 2.224, 7.627], [8.006, 5.044, 14.385], [7.064, 8.691, 10.162], [4.811, 10.139, 9.94], [5.196, 7.698, 14.142], [5.664, 2.043, 7.245], [4.088, 3.887, 6.305], [4.992, 8.235, 8.304], [3.562, 9.761, 10.897], [6.736, 4.058, 5.884], [0.532, 5.39, 9.688], [9.41, 3.754, 5.701], [3.279, 0.801, 21.575], [0.162, 0.691, 19.461], [1.867, 6.058, 22.06], [1.21, 2.57, 19.969], [4.136, 7.946, 17.975], [8.488, 2.559, 23.54], [8.49, 9.555, 23.541], [1.392, 4.146, 17.96], [0.752, 0.808, 21.775], [6.003, 4.309, 21.775], [0.43, 9.559, 23.587], [8.073, 5.951, 18.329], [9.784, 0.807, 23.167], [4.407, 9.929, 15.739], [0.982, 1.288, 17.572], [1.868, 9.557, 22.061], [3.764, 5.528, 13.065], [8.489, 6.059, 23.542], [1.509, 9.592, 20.033], [0.293, 4.492, 19.618], [4.074, 4.292, 17.584], [6.907, 7.632, 18.214], [1.354, 7.75, 17.906], [2.723, 6.311, 16.065], [5.434, 7.658, 19.539], [10.256, 2.966, 16.932], [8.531, 7.802, 21.583], [3.238, 9.555, 23.533], [8.532, 0.803, 21.584], [0.429, 2.558, 23.588], [9.436, 1.318, 11.605], [5.83, 1.041, 17.675], [2.815, 6.312, 17.973], [6.004, 0.81, 21.775], [3.278, 4.305, 21.577], [0.75, 4.308, 21.772], [4.531, 7.808, 23.162], [1.596, 6.01, 19.913], [7.119, 9.559, 22.068], [1.866, 2.559, 22.06], [3.339, 0.52, 18.551], [5.677, 2.558, 23.588], [6.745, 5.934, 20.027], [8.687, 6.382, 16.509], [9.252, 1.752, 18.674], [4.531, 0.807, 23.161], [9.784, 4.307, 23.166], [2.737, 2.437, 18.057], [4.035, 2.712, 19.623], [0.753, 7.807, 21.774], [6.004, 7.809, 21.777], [5.243, 4.278, 19.734], [4.531, 4.307, 23.161], [5.678, 6.057, 23.589], [9.61, 6.304, 19.525], [4.903, 1.33, 15.431], [5.847, 9.569, 20.0], [7.118, 2.559, 22.067], [3.236, 2.556, 23.531], [3.238, 6.059, 23.532], [0.431, 6.056, 23.587], [9.783, 7.807, 23.166], [1.371, 8.701, 14.478], [0.312, 8.014, 19.548], [3.28, 7.803, 21.576], [6.572, 2.547, 19.933], [9.671, 9.489, 19.014], [8.528, 4.306, 21.584], [7.118, 6.058, 22.069], [5.678, 9.56, 23.588], [5.036, 0.852, 19.513], [8.64, 2.389, 16.059], [7.91, 2.868, 14.05], [10.124, 4.662, 11.379], [9.229, 4.164, 18.256], [9.578, 3.006, 12.752], [10.185, 6.642, 14.264], [2.35, 9.608, 16.616], [4.565, 1.653, 13.532], [5.838, 3.248, 15.728], [7.444, 2.357, 17.882], [3.186, 1.968, 16.202], [0.093, 9.949, 11.504], [9.975, 8.646, 13.362], [8.966, 10.688, 13.34], [3.136, 0.659, 11.572], [1.919, 6.637, 14.224], [5.832, 5.612, 13.74], [6.478, 3.93, 12.599], [6.09, 8.349, 16.178], [5.612, 5.869, 15.926], [8.017, 8.835, 14.719]]}, "run_times": ["melt and quench of 2 cells with the learned potential PET-MAD, 64 runs (164 atoms): 2,063 to 4,478 s each on 4 vCPUs (AMD EPYC, Intel Xeon).", "r²SCAN relaxation, 128 runs (164 atoms): 134 to 1,118 s each on 16 vCPUs (AMD EPYC, Intel Xeon).", "HSE06 single point, 4 runs (164 atoms): 460 to 933 s each on 16 vCPUs (AMD EPYC, Intel Xeon)."]}